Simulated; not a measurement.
{"formula": "In2(CN2)3", "space_group": "R-3c", "property": "electric field gradients and quadrupole couplings", "method": {"name": "r²SCAN", "program": "dft", "known_error": "In our tests on 74 crystals, 83 quadrupole couplings of various elements lay typically 10% from the measured ones, and within 25% four times in five, though small ones can be far off."}, "notes": ["The gradients are for atoms at rest. Vzz is the tensor's principal value of largest size. A coupling is the size of eQVzz/h, for the isotope's tabulated quadrupole moment Q (Stone, IAEA, INDC(NDS)-0833, 2021).", "Spin–orbit coupling is left out, which can move the gradients at and beside In. In our tests it moved some heavy elements' by next to nothing, and Bi's in Bi₂Se₃ by over half.", "The remaining notes are on the crystal's structure and ground state.", "The gap in r²SCAN is typically 20 to 30% too narrow, by our tests."], "values": {"sites": {"In": {"Vzz_1e21_V_per_m2": 0.16, "asymmetry": 0.0, "Vzz_axis": "along c", "isotope": "115In", "quadrupole_coupling_size_MHz": 2.99, "highest_NQR_line_MHz": 0.498}, "C": {"Vzz_1e21_V_per_m2": -4.04, "asymmetry": 0.22}, "N": {"Vzz_1e21_V_per_m2": -1.88, "asymmetry": 0.76, "isotope": "14N", "quadrupole_coupling_size_MHz": 0.929, "highest_NQR_line_MHz": 0.873}}}, "structure": {"cell": {"a": 6.094, "c": 28.914}, "sites": [["In", "12c", 0, 0, 0.1638], ["C", "18e", 0.303, 0, 0.25], ["N", "36f", 0.0047, 0.3987, 0.9574]], "relaxed_in": "r²SCAN", "starting_structure": "a calculated one from the Alexandria database"}, "ground_state": {"method": "r²SCAN", "program": "dft", "energy_above_hull_meV_per_atom": 0, "magnetic_order": "none"}, "notes_on_the_results": {"notes": ["By Löwdin's projections, In's p orbital along the axis of Vzz holds 0.36 electrons, and the two across it 0.39 each on average. These counts move charge from anions to cations, so they compare only between sites with like neighbours, and to about 0.03 electron. In our tests an imbalance of under 0.2 electron followed the gradient poorly."]}, "run_times": {"this_property": ["r²SCAN single point with electric field gradients (22 atoms, 196 k-points): 5 s on 16 vCPUs (AMD EPYC).", "r²SCAN single point (22 atoms, 196 k-points): 8 s on 16 vCPUs (AMD EPYC).", "Together these used 3.5 vCPU-minutes."]}}